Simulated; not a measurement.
{"material": "amorphous Ca₀.₆Hf₀.₄O₁.₄ on 4H-SiC", "family": "amorphous insulators on GaN and silicon carbide", "design": {"channel": "4H-SiC", "host": "Ca", "guest": "Hf", "share": 0.4, "nitrogen": 0}, "what": "one cell of amorphous Ca₀.₆Hf₀.₄O₁.₄", "formula": "Ca27Hf18O63", "method": "Quenched from the melt with the learned potential PET-MAD, which also gave the vibrations, and relaxed with its cell in r²SCAN (our DFT code). The gap with vibrations is from one snapshot, so its difference from the gap at rest is noisy. A gap is at Γ. It passes over one filled level for every 20 anions, and up to as many empty ones that are spread over fewer than ten atoms. The optical permittivity is from r²SCAN in VASP.", "check_against_measurements": {"summary": "Barriers for holes were compared with 18 photoemission values from three groups, mostly of simple oxides on GaN. A change of insulator within one group's values was 0.63 eV off, against 1.03 eV for predicting no change, but among the metal oxides alone it was hardly better than predicting no change. Barriers for electrons failed the same check (1.6 eV off, no better than no change), and oxynitrides, the interface's own dipole and the other properties are unchecked.", "properties": {"barrier for holes": {"bar": "missed, with an error in a change of 0.63 eV, where 0.5 was allowed and predicting no change gives 1.03", "least_change_taken_as_resolved": "0.65 eV"}}, "failed": {"barrier for electrons": "an error in a change of 1.63 eV, against a bar of 0.50 and 1.60 for predicting no change"}}, "known_limit": "Against 12 measured cases on GaN and SiC, ten of this method's conduction edges were within about 0.8 eV, as often high as low. MgO's was about 3 eV too low, and that of an oxide of Al and Ti 1.5 eV too high. So a change in the barrier for electrons between insulators was no better than predicting none.", "caveats": ["By our own rule, a cell is partly crystallised if its cations' strongest Bragg peak is over half a perfect crystal's. Glassy ones have 0.15 to 0.4 of it, and some lie between.", "The hybrid's gaps of these glasses can miss those of real films by about 2 eV either way. Silica's is 9.9 eV against a measured 8.9 (Afanas'ev and Stesmans, 2000), and MgO's barriers on GaN are 2.3 eV for holes and 0.1 for electrons, against a measured 1.2 and 2.8 (Supardan and colleagues, 2019)."], "quench_ps": 14.7, "partly_crystallised": false, "density_g_cm3": 5.313, "optical_permittivity_zz": 3.366, "gap_ev": {"r2scan": 4.111, "hse06": 5.096, "dielectric_dependent_pbe0": 6.256, "dielectric_dependent_pbe0_with_vibrations": 5.977}, "cations": {"Ca": {"anions_around": 5.519, "median_bond_angstrom": 2.363}, "Hf": {"anions_around": 5.5, "median_bond_angstrom": 2.062}}, "largest_force_left_ev_angstrom": 0.039, "structure_from_learned_potential": {"lattice_angstrom": [[11.812, 0.0, 0.0], [0.0, 11.812, 0.0], [0.0, 0.0, 11.812]], "sites_fractional": [["Ca", 0.7516, 0.704, 0.0027], ["O", 0.7591, 0.4969, 0.4494], ["O", 0.2949, 0.4144, 0.6691], ["Ca", 0.2303, 0.1538, 0.9586], ["Hf", 0.9787, 0.0425, 0.9488], ["O", 0.8166, 0.4125, 0.1976], ["O", 0.1469, 0.4331, 0.475], ["Hf", 0.3049, 0.7473, 0.2099], ["O", 0.0405, 0.8269, 0.6192], ["O", 0.7409, 0.9621, 0.3636], ["O", 0.8267, 0.7664, 0.8116], ["O", 0.2692, 0.2238, 0.496], ["O", 0.0237, 0.256, 0.2527], ["O", 0.6064, 0.0364, 0.8984], ["Hf", 0.185, 0.7804, 0.7004], ["Ca", 0.2341, 0.8727, 0.9629], ["Hf", 0.4243, 0.3104, 0.1351], ["O", 0.5956, 0.6394, 0.3493], ["Ca", 0.4818, 0.6033, 0.9985], ["Ca", 0.7444, 0.3145, 0.3631], ["O", 0.256, 0.8536, 0.3274], ["Ca", 0.8729, 0.7298, 0.6267], ["Ca", 0.7121, 0.1382, 0.0215], ["Hf", 0.6802, 0.3964, 0.0899], ["O", 0.4705, 0.1663, 0.2429], ["O", 0.4053, 0.5899, 0.8304], ["O", 0.5623, 0.9007, 0.6484], ["Ca", 0.2152, 0.3009, 0.3204], ["O", 0.5291, 0.9257, 0.3875], ["O", 0.7655, 0.7601, 0.1817], ["O", 0.2758, 0.8641, 0.5759], ["O", 0.9132, 0.8928, 0.0207], ["Ca", 0.7215, 0.9378, 0.7783], ["Ca", 0.9246, 0.9233, 0.4367], ["O", 0.922, 0.1309, 0.0901], ["Hf", 0.9248, 0.3068, 0.1172], ["O", 0.0271, 0.0644, 0.4987], ["O", 0.2014, 0.071, 0.6828], ["O", 0.3553, 0.4066, 0.2614], ["Hf", 0.4665, 0.5341, 0.2979], ["Ca", 0.006, 0.0227, 0.6813], ["O", 0.7956, 0.309, 0.9953], ["Ca", 0.4897, 0.1845, 0.8462], ["Ca", 0.6932, 0.4335, 0.8249], ["Ca", 0.8054, 0.9539, 0.1802], ["Hf", 0.6654, 0.8973, 0.5112], ["O", 0.7025, 0.5298, 0.661], ["Ca", 0.1094, 0.5659, 0.9794], ["O", 0.3777, 0.0259, 0.9388], ["O", 0.0696, 0.9276, 0.8541], ["Hf", 0.1251, 0.476, 0.6347], ["Ca", 0.5894, 0.7994, 0.2398], ["Ca", 0.3322, 0.0432, 0.1974], ["O", 0.3875, 0.4275, 0.0062], ["Ca", 0.4661, 0.2597, 0.5004], ["O", 0.4232, 0.1654, 0.6634], ["O", 0.7171, 0.7361, 0.5058], ["O", 0.8625, 0.3753, 0.7582], ["O", 0.3186, 0.8294, 0.799], ["O", 0.5242, 0.3659, 0.7963], ["O", 0.6074, 0.9736, 0.1349], ["O", 0.3063, 0.2641, 0.8354], ["O", 0.5691, 0.2727, 0.0338], ["O", 0.9486, 0.6661, 0.0116], ["O", 0.8632, 0.3034, 0.51], ["O", 0.1141, 0.7093, 0.8459], ["O", 0.9674, 0.5496, 0.607], ["O", 0.3293, 0.6376, 0.3594], ["O", 0.2004, 0.6351, 0.614], ["O", 0.5047, 0.4604, 0.4582], ["Ca", 0.484, 0.7392, 0.7532], ["O", 0.0212, 0.3857, 0.0086], ["Hf", 0.5124, 0.9347, 0.997], ["Hf", 0.9694, 0.7846, 0.8946], ["Hf", 0.6088, 0.0848, 0.3037], ["O", 0.1344, 0.0236, 0.0711], ["O", 0.4519, 0.6577, 0.1745], ["Hf", 0.8407, 0.4419, 0.5949], ["Hf", 0.0086, 0.3365, 0.8341], ["O", 0.9772, 0.9544, 0.2576], ["O", 0.6641, 0.5304, 0.9926], ["O", 0.9691, 0.7301, 0.3624], ["O", 0.3813, 0.8677, 0.1111], ["O", 0.056, 0.1808, 0.8804], ["O", 0.7261, 0.1712, 0.2176], ["O", 0.0825, 0.3025, 0.6716], ["Ca", 0.2074, 0.023, 0.4787], ["Ca", 0.9953, 0.7764, 0.1751], ["O", 0.1111, 0.4672, 0.8153], ["O", 0.2855, 0.2218, 0.1214], ["Hf", 0.376, 0.4256, 0.8293], ["O", 0.1948, 0.1015, 0.3063], ["Ca", 0.4037, 0.8011, 0.4617], ["O", 0.6195, 0.1821, 0.435], ["Ca", 0.0346, 0.2491, 0.4829], ["Ca", 0.8056, 0.6387, 0.3268], ["Hf", 0.0611, 0.0865, 0.2115], ["Ca", 0.3786, 0.9814, 0.7004], ["O", 0.5664, 0.4213, 0.2118], ["O", 0.8053, 0.9289, 0.6008], ["O", 0.5682, 0.7858, 0.9386], ["O", 0.482, 0.6646, 0.5775], ["Ca", 0.1336, 0.7131, 0.4424], ["Hf", 0.2596, 0.2254, 0.6679], ["O", 0.1779, 0.7153, 0.1089], ["Hf", 0.6195, 0.5856, 0.5165], ["Ca", 0.3463, 0.5359, 0.5344], ["O", 0.8558, 0.0544, 0.8423]]}, "structure_after_r2scan": {"lattice_angstrom": [[11.99, -0.008, -0.224], [-0.008, 11.761, 0.192], [-0.224, 0.192, 11.76]], "sites_fractional": [["Ca", 0.7555, 0.6989, 0.9964], ["O", 0.7568, 0.5004, 0.4532], ["O", 0.2914, 0.4214, 0.674], ["Ca", 0.2299, 0.1419, 0.9507], ["Hf", 0.9735, 0.0434, 0.9615], ["O", 0.8183, 0.4144, 0.2028], ["O", 0.1366, 0.4454, 0.4774], ["Hf", 0.3121, 0.7423, 0.204], ["O", 0.0316, 0.8465, 0.6299], ["O", 0.7425, 0.9698, 0.3609], ["O", 0.8262, 0.7747, 0.8117], ["O", 0.2624, 0.2329, 0.4927], ["O", 0.025, 0.2534, 0.2573], ["O", 0.6023, 0.0379, 0.8928], ["Hf", 0.1819, 0.7842, 0.6845], ["Ca", 0.2374, 0.8627, 0.9515], ["Hf", 0.4227, 0.3042, 0.1357], ["O", 0.5959, 0.6335, 0.3474], ["Ca", 0.4899, 0.604, 0.9992], ["Ca", 0.7376, 0.3192, 0.374], ["O", 0.2805, 0.8613, 0.3074], ["Ca", 0.868, 0.7383, 0.6317], ["Ca", 0.7148, 0.1325, 0.0164], ["Hf", 0.6745, 0.3801, 0.0996], ["O", 0.4653, 0.1621, 0.253], ["O", 0.4118, 0.5914, 0.8269], ["O", 0.5579, 0.908, 0.6447], ["Ca", 0.2154, 0.2902, 0.3085], ["O", 0.5315, 0.9253, 0.3794], ["O", 0.7553, 0.7514, 0.1749], ["O", 0.2755, 0.8789, 0.574], ["O", 0.9149, 0.8877, 0.0247], ["Ca", 0.7197, 0.9479, 0.7772], ["Ca", 0.9191, 0.9489, 0.4554], ["O", 0.9168, 0.1282, 0.1016], ["Hf", 0.9197, 0.3071, 0.1228], ["O", 0.0259, 0.0846, 0.5057], ["O", 0.2064, 0.0812, 0.6911], ["O", 0.358, 0.396, 0.2636], ["Hf", 0.4668, 0.5257, 0.301], ["Ca", 0.0195, 0.0479, 0.6953], ["O", 0.7903, 0.3083, 0.9999], ["Ca", 0.4892, 0.1871, 0.8467], ["Ca", 0.6981, 0.4308, 0.8327], ["Ca", 0.8076, 0.9323, 0.1854], ["Hf", 0.6588, 0.9052, 0.5105], ["O", 0.7088, 0.534, 0.6651], ["Ca", 0.1109, 0.568, 0.9801], ["O", 0.3779, 0.0194, 0.9243], ["O", 0.0656, 0.9386, 0.8658], ["Hf", 0.1257, 0.4814, 0.6436], ["Ca", 0.588, 0.794, 0.2393], ["Ca", 0.3308, 0.0301, 0.2058], ["O", 0.3885, 0.4319, 0.0101], ["Ca", 0.4627, 0.2514, 0.4808], ["O", 0.4224, 0.1742, 0.6581], ["O", 0.7102, 0.7448, 0.5135], ["O", 0.867, 0.3792, 0.766], ["O", 0.315, 0.8239, 0.7908], ["O", 0.5255, 0.3705, 0.8032], ["O", 0.614, 0.9792, 0.1314], ["O", 0.3108, 0.2642, 0.8379], ["O", 0.5605, 0.2649, 0.0358], ["O", 0.9531, 0.6651, 0.0055], ["O", 0.8638, 0.3105, 0.5184], ["O", 0.1136, 0.718, 0.8391], ["O", 0.9688, 0.5569, 0.6108], ["O", 0.3262, 0.6289, 0.3538], ["O", 0.1986, 0.6395, 0.6025], ["O", 0.5045, 0.4587, 0.4653], ["Ca", 0.4844, 0.7432, 0.7485], ["O", 0.0169, 0.3824, 0.0123], ["Hf", 0.5143, 0.9342, 0.9937], ["Hf", 0.9719, 0.7901, 0.8911], ["Hf", 0.6143, 0.0886, 0.2969], ["O", 0.1274, 0.0248, 0.081], ["O", 0.4526, 0.6506, 0.1733], ["Hf", 0.8427, 0.4486, 0.601], ["Hf", 0.0122, 0.3377, 0.8394], ["O", 0.9802, 0.943, 0.2738], ["O", 0.664, 0.5219, 0.0003], ["O", 0.9778, 0.6659, 0.3165], ["O", 0.39, 0.8629, 0.1023], ["O", 0.0518, 0.177, 0.879], ["O", 0.7145, 0.1991, 0.2126], ["O", 0.0839, 0.3084, 0.6749], ["Ca", 0.2005, 0.0362, 0.4879], ["Ca", 0.0091, 0.7716, 0.169], ["O", 0.115, 0.4694, 0.8208], ["O", 0.2887, 0.2149, 0.113], ["Hf", 0.3803, 0.4279, 0.8357], ["O", 0.1962, 0.0972, 0.3078], ["Ca", 0.3956, 0.8111, 0.4592], ["O", 0.623, 0.1752, 0.4357], ["Ca", 0.0328, 0.2695, 0.4791], ["Ca", 0.8075, 0.6015, 0.2937], ["Hf", 0.0573, 0.0794, 0.2201], ["Ca", 0.3789, 0.9863, 0.7071], ["O", 0.5677, 0.4159, 0.22], ["O", 0.7975, 0.94, 0.6023], ["O", 0.5702, 0.7875, 0.9364], ["O", 0.4854, 0.6699, 0.5731], ["Ca", 0.1262, 0.6235, 0.41], ["Hf", 0.2657, 0.2359, 0.6662], ["O", 0.1836, 0.716, 0.1005], ["Hf", 0.6226, 0.5917, 0.5164], ["Ca", 0.3552, 0.5403, 0.5431], ["O", 0.8416, 0.0642, 0.8638]]}, "run_times": ["r²SCAN and HSE06 on the channel's crystal in our DFT code (8 atoms): 8 s on 16 vCPUs (Intel Xeon).", "melt, quench and vibrations of the glass with PET-MAD, 6 runs (108 atoms): 1,564 to 2,542 s each on 4 vCPUs (AMD EPYC).", "r²SCAN relaxation of the glass in our DFT code, 6 runs (108 atoms): 190 to 633 s each on 16 vCPUs (AMD EPYC, Intel Xeon).", "levels of the glass in our DFT code, once with HSE06 and twice with dielectric-dependent PBE0, 6 runs (108 atoms): 453 to 905 s each on 16 vCPUs (AMD EPYC, Intel Xeon).", "melt and quench of the insulator on the channel with PET-MAD, 10 runs (276 atoms): 727 to 1,948 s each on 16 vCPUs (AMD EPYC, Intel Xeon).", "r²SCAN relaxation of the stack in our DFT code, 10 runs (372 atoms): 219 to 561 s each on 16 vCPUs (AMD EPYC, Intel Xeon)."]}